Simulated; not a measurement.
{"formula": "SrCaNi3", "space_group": "P3m1", "property": "electric field gradients and quadrupole couplings", "method": {"name": "r²SCAN+rVV10", "program": "our DFT code", "known_error": "In our tests on 74 crystals, none a known magnet or with a U, 83 quadrupole couplings lay typically 10% from the measured ones, but small ones can be far off, and in four salts with nearly degenerate d orbitals Fe's Mössbauer splittings were mostly 1.6 to 3 times too large."}, "notes": ["The gradients are for atoms at rest. Vzz is the tensor's principal value of largest size. A coupling is the size of eQVzz/h, for the isotope's tabulated quadrupole moment Q (Stone, IAEA, INDC(NDS)-0833, 2021). A site's number counts its element's sites in the structure's order.", "The gradients are those of the magnetic state, whose order, uneven filling of the orbitals or slight distortion can give a site a gradient or an asymmetry that the structure's symmetry forbids. Where it makes a site's atoms differ, the largest is given. An NQR line leaves out the hyperfine field of that order, which would split it."], "caution": "Some of these results are doubtful; see the notes after them.", "values": {"sites": {"Sr": {"Vzz_1e21_V_per_m2": -6.03, "asymmetry": 0.0, "isotope": "87Sr", "quadrupole_coupling_size_MHz": 44.4, "highest_NQR_line_MHz": 7.41}, "Ca": {"Vzz_1e21_V_per_m2": -1.81, "asymmetry": 0.0, "Vzz_axis": "along c (towards a neighbouring Ni)", "isotope": "43Ca", "quadrupole_coupling_size_MHz": 1.79, "highest_NQR_line_MHz": 0.383}, "Ni1": {"Vzz_1e21_V_per_m2": 1.17, "asymmetry": 0.0, "isotope": "61Ni", "quadrupole_coupling_size_MHz": 4.57, "highest_NQR_line_MHz": 2.29}, "Ni2": {"Vzz_1e21_V_per_m2": 2.17, "asymmetry": 0.0, "isotope": "61Ni", "quadrupole_coupling_size_MHz": 8.51, "highest_NQR_line_MHz": 4.25}, "Ni3": {"Vzz_1e21_V_per_m2": -2.28, "asymmetry": 0.0, "isotope": "61Ni", "quadrupole_coupling_size_MHz": 8.92, "highest_NQR_line_MHz": 4.46}}}, "structure": {"cell": {"a": 4.02, "c": 8.318}, "sites": [["Sr", "1a", 0, 0, 0], ["Ca", "1b", "1/3", "2/3", 0.4392], ["Ni", "1a", 0, 0, 0.6663], ["Ni", "1b", "1/3", "2/3", 0.7533], ["Ni", "1c", "2/3", "1/3", 0.7067]], "relaxed_in": "r²SCAN+rVV10", "starting_structure": "a calculated one from the Open Quantum Materials Database"}, "ground_state": {"method": "r²SCAN+rVV10", "program": "our DFT code", "energy_above_hull_meV_per_atom": 43, "magnetic_order": "ferromagnetic", "kind_of_order_is_decided_in_this_method": false}, "notes_on_the_results": {"notes": ["The gradient at Ni1, Ni2 and Ni3 is less sure than the known error says. In our repeats of gradients over 0.3 × 10²¹ V/m² that passed our other checks, our DFT code's and VASP's sizes differed by over a quarter at 17 of 48 sites of Ni and 12 of 44 of Ir, against 4% of all others.", "At Sr, Ni1, Ni2 and Ni3, a coarser mesh of k-points may change the gradient by up to a quarter, or by 0.04 × 10²¹ V/m² where it is small.", "The remaining notes are on the crystal's structure and ground state.", "The magnetic order is undecided, since the lowest states are too close to rank with confidence. DFT often gives a metal weak moments that the real one lacks, so this one's may not be real."]}, "run_times": {"this_property": ["Our DFT code, r²SCAN+rVV10 single point with electric field gradients, 2 runs (5 atoms, spin-polarised): 63 s (1,944 k-points) and 1.9 min (4,000 k-points) on 16 vCPUs (AMD EPYC)."]}}